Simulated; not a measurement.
{"formula": "Pb2(PO4)I", "space_group": "P2_1/c", "property": "large polarons", "method": {"name": "r²SCAN, by Fröhlich's model and Feynman's solution of it, from the band masses, the Born charges and the vibrations at Γ", "program": "dft", "known_error": "In our tests on six simple semiconductors and halides, the electrons' coupling lay within 20% of the value that follows from measurements in five (listed by Devreese, arXiv:cond-mat/0004497) and was half of it in CuCl (whose measured phonon we took from memory), and holes, edges of d or f bands and compounds of Pb, Bi or Po weren't tested."}, "notes": ["Spin–orbit coupling is left out. Where an edge is made of the levels of Pb or I, other than s levels, it can change that carrier's mass severalfold, and the other values change with the mass.", "Masses are in electron masses, at the polar phonons' energy from each band edge, and α is the Fröhlich coupling. The model leaves out short-range forces, which can trap a carrier whatever its α.", "Here k is in the reciprocal vectors of the cell that is given.", "The remaining notes are on the crystal's structure and ground state.", "The gap in r²SCAN is typically 20 to 30% too narrow, by our tests.", "With spin–orbit coupling a gap in r²SCAN is usually too narrow, so it needn't be nearer the real one than the gap without."], "caution": "The crystal's structure or ground state is in some doubt; see the notes after the results.", "structure": {"cell": {"a": 9.169, "b": 8.771, "c": 8.648, "beta": 111.19}, "sites": [["Pb", "4e", 0.1522, 0.2029, 0.0441], ["Pb", "4e", 0.2694, 0.6752, 0.975], ["P", "4e", 0.0401, 0.5496, 0.2307], ["O", "4e", 0.0825, 0.5969, 0.4144], ["O", "4e", 0.0926, 0.1153, 0.7268], ["O", "4e", 0.1137, 0.6664, 0.1463], ["O", "4e", 0.1402, 0.0618, 0.3594], ["I", "4e", 0.4991, 0.0621, 0.7513]], "relaxed_in": "r²SCAN", "starting_structure": "a calculated one from the Materials Project"}, "values": {"electron_frohlich_coupling": 3.35, "electron_polaron_binding_meV": 99, "electron_polaron_mass_m_e": 1.2, "hole_frohlich_coupling": 6.6, "hole_polaron_binding_meV": null, "hole_polaron_mass_m_e": null, "mean_longitudinal_polar_phonon_meV": 28}, "ground_state": {"method": "r²SCAN", "program": "dft", "energy_above_hull_meV_per_atom": 0, "magnetic_order": "none"}, "notes_on_the_results": {"notes": ["ε∞ is 4.40 and ε₀ is 25.3, and 1/ε∞ − 1/ε₀, as a mean over directions, is 0.187. The longitudinal polar modes that screen most lie between 10 and 123 meV. One mean stands for them only roughly.", "Electrons, at Γ: the conductivity mass is 0.54, and α uses ⟨√m⟩² = 0.58. Summed over the polar modes, α is 3.35, and with a mean phonon of 28 meV the length √(ħ/2mω) is 15.3 Å. The polaron is bound by 99.0 meV, and its mass is 1.2. By direction and band, the masses run from about 0.36 to 1.3 or more, so one mass stands for them only roughly.", "Holes, at a point near k = (0.33, 0, −0.47): the conductivity mass is 2.2, and α uses ⟨√m⟩² = 2.2. Summed over the polar modes, α is 6.60, and with a mean phonon of 28 meV the length √(ħ/2mω) is 7.9 Å. The polaron is bound by 210 meV, and its mass is 36. With the band's anisotropy, the coupling adds to the polaron's mass, to first order, as α = 8.28 would in a round band. By direction and band, the masses run from about 0.92 to 11 or more, so one mass stands for them only roughly. The polaron's binding and mass count as no value, since so strongly coupled a carrier may well trap itself and hop, which a large polaron's model doesn't describe.", "Each band within 0.12 eV of an edge is calculated out to 0.4 Å⁻¹ from it, and interpolated smoothly between the calculated directions. The conductivity mass is from the carriers' mean squared speed in those bands, by Boltzmann's weights. Their kT is set to two fifths of the phonons' energy, so that a parabolic band's current would be carried at that energy.", "For the coupling and the range of masses, a band is taken as a parabola in each direction, which understates α and the polaron's mass where it flattens further out. Where it doesn't reach the phonons' energy, the parabola is fitted where it comes nearest to that, and is rough. In the coupling, a split-off band counts by its Boltzmann factor at 300 K, or is left out if it's over 0.04 eV away and flat in some direction. A polaron's mass is the conductivity mass times the factor that Feynman's whole solution gives for the ellipsoid that best fits its band.", "The remaining notes are on the crystal's structure and ground state.", "The ground state's band edges weren't searched for again with spin–orbit coupling, so its gap with that may be too wide."]}, "run_times": {"this_property": ["r²SCAN DFPT Γ-point phonons, permittivity and Born charges with their ground state (32 atoms, 16 k-points, further k-points of its own for the field's response): 9 s on one H100 GPU.", "r²SCAN DFPT Γ-point phonons with their ground state (32 atoms, 72 k-points): 11 min on 16 vCPUs (AMD EPYC).", "r²SCAN single point with band energies, 2 runs (32 atoms, 16 k-points): 62 s (bands at 105 k-points) and 2.0 min (bands at 196 k-points) on 16 vCPUs (Intel Xeon).", "r²SCAN single point with band energies (32 atoms, 16 k-points, bands at 1 k-point): 35 s on 4 vCPUs (Intel Xeon).", "Together these used 3.8 vCPU-hours and 9 s of an H100."]}}